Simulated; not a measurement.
{"formula": "VSb(SeO3)4", "space_group": "P2_1/c", "property": "Mössbauer parameters", "of": {"nucleus": "121Sb"}, "method": {"name": "r²SCAN", "program": "dft", "known_error": "In our tests its isomer shifts missed 16 measured ones by 0.5 mm/s on average, and its quadrupole couplings missed 83 measured ones of various elements, three of them Sb's, by 10% in the median."}, "notes": ["The parameters are for atoms at rest. Velocities are for the γ ray of 37.13 keV. The coupling is eQVzz, for the ground level's tabulated quadrupole moment Q of −543 mb (Stone, IAEA, INDC(NDS)-0833, 2021).", "The hyperfine field rests on the calculated magnetic order, leaves out its orbital and dipolar parts, and isn't given as a value. At Sb in Pd₂MnSb it was 15% too large (Phys. Rev. C 13, OSTI 7362589).", "The isomer shift is against InSb, from the density at the nucleus by a straight line that is fitted to the measured shifts of 16 sites. In our tests that line put InSb itself at +0.47 mm/s, and not at zero. How well it ranks similar crystals hasn't been tested.", "Spin–orbit coupling is left out, which can move the gradients at and beside Sb. In our tests it moved some heavy elements' by next to nothing, and Bi's in Bi₂Se₃ by over half.", "The gradients are those of the magnetic state, whose order, uneven filling of the orbitals or slight distortion can give a site a gradient or an asymmetry that the structure's symmetry forbids.", "The remaining notes are on the crystal's structure and ground state.", "r²SCAN can choose the wrong magnetic order, or give one to a crystal that really has none."], "caution": "The crystal's structure or ground state is in some doubt; see the notes after the results.", "values": {"sites": {"Sb": {"isomer_shift_mm_per_s": 8.07, "quadrupole_coupling_mm_per_s": 2.22, "Vzz_1e21_V_per_m2": -5.07, "asymmetry": 0.3, "Vzz_axis": "towards a neighbouring O", "contact_hyperfine_field_T": null}}}, "structure": {"cell": {"a": 8.05, "b": 8.091, "c": 8.108, "beta": 90.73}, "sites": [["V", "2a", 0, 0, 0], ["Sb", "2d", 0.5, 0, 0.5], ["Se", "4e", 0.1607, 0.1708, 0.3296], ["Se", "4e", 0.3252, 0.6664, 0.3337], ["O", "4e", 0.0285, 0.0351, 0.2413], ["O", "4e", 0.0339, 0.2408, 0.9674], ["O", "4e", 0.2463, 0.5362, 0.4701], ["O", "4e", 0.2592, 0.0277, 0.4664], ["O", "4e", 0.4661, 0.5328, 0.2409], ["O", "4e", 0.4741, 0.7415, 0.9631]], "relaxed_in": "r²SCAN", "starting_structure": "a calculated one from the Alexandria database"}, "ground_state": {"method": "r²SCAN", "program": "dft", "energy_above_hull_meV_per_atom": 0, "magnetic_order": "ferromagnetic", "kind_of_order_is_decided_in_this_method": false}, "notes_on_the_results": {"notes": ["At Sb the calculation gives a contact hyperfine field of +6.0 T, counted as positive along the crystal's net spin moment.", "By Löwdin's projections, Sb's valence shell holds 0.98 s and 1.74 p electrons, of which the p orbital along the axis of Vzz holds 0.58 electrons, and the two across it 0.58 each on average. These counts move charge from anions to cations, so they compare only between sites with like neighbours, and to about 0.03 electron. In our tests an imbalance of under 0.2 electron followed the gradient poorly. In a few test crystals an s electron was worth about −19 mm/s of shift, and a p electron +1.", "The remaining notes are on the crystal's structure and ground state.", "The magnetic order is undecided, since the lowest states are too close to rank with confidence.", "Without a U, the gap in r²SCAN of a compound with moments on an open d shell can be several times too narrow."]}, "run_times": {"this_property": ["r²SCAN single point with electric field gradients (36 atoms, 96 k-points, spin-polarised): 81 s on 16 vCPUs (AMD EPYC).", "r²SCAN single point (36 atoms, 96 k-points, spin-polarised): 1.7 min on 16 vCPUs (AMD EPYC).", "Together these used 49 vCPU-minutes."]}}